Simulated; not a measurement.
{"formula": "La6Ru2PtCl3", "space_group": "C2/m", "property": "Mössbauer parameters", "of": {"nucleus": "99Ru"}, "method": {"name": "r²SCAN+rVV10", "program": "dft", "known_error": "In our tests its isomer shifts missed 11 measured ones by 0.06 mm/s on average, of a range of 1.9."}, "notes": ["The parameters are for atoms at rest. Velocities are for the γ ray of 89.4 keV. The coupling is eQVzz, for the excited level's tabulated quadrupole moment Q of +231 mb (Stone, IAEA, INDC(NDS)-0833, 2021).", "The isomer shift is against Ru metal, from the density at the nucleus by a straight line that is fitted to the measured shifts of 11 sites. Four of those are complex ions, which we calculated in salts of our own choice. We haven't compared this nucleus's calculated couplings with measured ones.", "Spin–orbit coupling is left out, which can move the gradients at and beside Pt. In our tests it moved some heavy elements' by next to nothing, and Bi's in Bi₂Se₃ by over half."], "structure": {"cell": {"a": 7.135, "b": 12.363, "c": 7.924, "beta": 107.48}, "sites": [["La", "4i", 0.2762, 0, 0.7914], ["La", "8j", 0.2419, 0.1727, 0.2079], ["Ru", "4g", 0, 0.3337, 0], ["Pt", "2a", 0, 0, 0], ["Cl", "2d", 0, 0.5, 0.5], ["Cl", "4h", 0, 0.1694, 0.5]], "relaxed_in": "r²SCAN+rVV10", "starting_structure": "a calculated one from the Alexandria database"}, "values": {"sites": {"Ru": {"isomer_shift_mm_per_s": 0.56, "quadrupole_coupling_mm_per_s": -0.52, "Vzz_1e21_V_per_m2": -6.72, "asymmetry": 0.01, "Vzz_axis": "at 56° to its shortest bond (to La)"}}}, "ground_state": {"method": "r²SCAN+rVV10", "program": "dft", "energy_above_hull_meV_per_atom": 0, "magnetic_order": "none"}, "notes_on_the_results": {"notes": ["By Löwdin's projections, Ru's d orbitals hold 7.58 electrons, and dxy + dx²−y² − (dxz + dyz)/2 − dz² is 0.00, with z along the axis of Vzz. These counts move charge from anions to cations, so they compare only between sites with like neighbours, and to about 0.03 electron. A positive imbalance makes Vzz more positive, but uneven p orbitals, which aren't counted, often outweigh it."]}, "run_times": {"this_property": ["r²SCAN+rVV10 single point with electric field gradients, 2 runs (12 atoms): 20 s (294 k-points) and 68 s (648 k-points) on 16 vCPUs (Intel Xeon).", "r²SCAN+rVV10 single point (12 atoms, 294 k-points): 24 s on 16 vCPUs (Intel Xeon).", "Together these used 30 vCPU-minutes."]}}